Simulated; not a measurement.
{"formula": "TaVCr", "space_group": "Imma", "property": "optical response and colour of a metal", "method": {"name": "r²SCAN", "program": "dft", "known_error": "In our tests on 21 metals, its reflectance near 633 nm missed the measured one by 4 percentage points in the median, but by 19 to 28 in copper, TiN and AuAl₂, and in an earlier test by 38 in VN."}, "notes": ["The spectrum is that of independent particles, without local fields or spin–orbit coupling. The free electrons' damping isn't calculated, but taken as 0.1 eV. The transitions between bands are smeared by 0.1 eV, and their lifetimes, which would smooth peaks and dips, are left out.", "A reflectance is a flat surface's at normal incidence, and the colour is that of its mirror reflection in daylight. They and ε are means over polarisations. The film is free-standing and has that mean ε, and the sunlight is AM1.5G. The sphere is far smaller than the wavelength, and a value for a range is a mean over photon energy.", "The lowest plasmon is taken as the first energy at which ε₁ rises through zero with an ε₂ under 2, or under 5 if that zero is sharp. The strongest peak of energy loss can lie far higher. Over 8 eV ε₁ often grazes zero, so the plasmon can be many eV wide, and another zero could have counted. Its energy hasn't been tested against measurement."], "structure": {"cell": {"a": 4.906, "b": 5.009, "c": 6.976}, "sites": [["Ta", "4e", 0, 0.25, 0.6238], ["V", "4a", 0, 0, 0], ["Cr", "4c", 0.25, 0.25, 0.25]], "relaxed_in": "r²SCAN", "starting_structure": "a calculated one from the Open Quantum Materials Database"}, "values": {"unscreened_plasma_energy_of_free_electrons_eV": 4.11, "least_unscreened_plasma_energy_over_polarisations_eV": 3.89, "polarisation_of_plasmon_and_onset": "along a", "lowest_plasmon_eV": 11.12, "interband_onset_eV": null, "reflectance_percent": {"450 nm": 64, "550 nm": 63, "633 nm": 63, "650 nm": 64}, "permittivity_at_633_nm": {"ε1": 7.2, "ε2": 44}, "interband_ε2": {"0.5 eV": 16, "0.75 eV": 20, "1 eV": 35, "1.25 eV": 37, "1.5 eV": 37, "2 eV": 42, "3 eV": 20, "5 eV": 13}, "colour_CIELAB": {"L*": 84, "a*": -1, "b*": -1, "C*": 1}, "sunlight_absorbed_by_an_opaque_piece_percent": 39, "daylight_through_a_10_nm_film_percent": 10, "width_of_hyperbolic_range_eV": 0.0, "absorption_of_a_small_sphere_in_water_um2_per_um3": {"400 to 700 nm": 8.4, "700 to 1350 nm": 2.5}, "mean_interband_ε2_from_800_to_2500_nm": 30}, "ground_state": {"method": "r²SCAN", "program": "dft", "energy_above_hull_meV_per_atom": 0, "magnetic_order": "none"}, "notes_on_the_results": {"notes": ["The free electrons' plasma energy is 4.11 eV (4.4 along a, 4.0 along b and 3.9 along c). The plasmon is given for light polarised along a, where the crystal conducts best. That polarisation's ε₁ first rises through zero at 0.62 eV, but with an ε₂ of 25 that is too damped to count as a plasmon. The lowest zero that is sharp, or has little loss, is the plasmon at 11.12 eV.", "Up to 8 eV, the mean ε₂ of the transitions between bands has a local peak of 47 at 1.8 eV. For light polarised along a, the ε₂ of the transitions between bands is already over 1 at 0.3 eV, the lowest energy that is looked at, so no onset is given. A clear window, in which it stays under 1 just above the plasmon, is looked for only where the plasmon lies under 5 eV.", "The absorption of a small sphere of it in water has no strong, clear peak between 0.5 and 5 eV, but rises to 42 μm² per μm³ by 5 eV. The sphere's plasmon needs ε₁ near −3.5 and a small ε₂.", "From 3.71 eV to 3.89 eV, ε₁ is negative for one polarisation and positive for another, and that is the widest of several such stretches. But to count as hyperbolic it has to be larger in size than ε₂ in both, and no such range is 0.05 eV wide. Within that stretch it comes nearest at 3.80 eV, where ε is −3.5 + 14i along a, 0.61 + 18i along b and −2.6 + 16i along c."]}, "run_times": {"this_property": ["r²SCAN single point with independent-particle optics (6 atoms, 9×9×9 k-mesh, 99 bands, k·p interpolation between the k-points): 87 s on 4 vCPUs (AMD EPYC)."]}}